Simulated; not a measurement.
{"formula": "NaMgScCl6", "space_group": "P-31c", "property": "band gap", "method": {"name": "HSE06, without phonons or spin–orbit coupling, but for the values that name the coupling", "program": "dft"}, "notes": ["HSE06's band edges were sought on its k-mesh, at points where the ground state's bands lie at or near their edges, and where its own levels pointed to a narrower gap. So a place that symmetry doesn't fix is usually taken from those bands, and is only rough.", "Coordinates of k are in the reciprocal axes of the conventional cell."], "values": {"band_gap_eV": 5.54, "gap_type": "indirect", "valence_top_at": "near k = (0.19, 0, 0)", "conduction_bottom_at": "H", "least_direct_gap_eV": 5.58, "least_direct_gap_at": "M", "band_gap_with_spin_orbit_eV": 5.53}, "structure": {"cell": {"a": 6.388, "c": 12.036}, "sites": [["Na", "2b", 0, 0, 0], ["Mg", "2c", "1/3", "2/3", 0.25], ["Sc", "2d", "2/3", "1/3", 0.25], ["Cl", "12i", 0.0006, 0.3581, 0.6331]], "relaxed_in": "r²SCAN+rVV10", "starting_structure": "a calculated one from the Alexandria database"}, "ground_state": {"method": "r²SCAN+rVV10", "program": "dft", "energy_above_hull_meV_per_atom": 0, "band_gap_eV": 4.39, "magnetic_order": "none"}, "notes_on_the_results": {"notes": ["The gap with spin–orbit coupling is HSE06's, less the 0.01 eV that the coupling takes from the gap in r²SCAN on this structure."], "on_the_method": {"known_error": "In our tests on ten ionic halides to which it gave 4 to 6 eV, HSE06 was 1.1 to 2.6 eV narrower than the measured band gap."}}, "run_times": {"this_property": ["HSE06 single point with band energies (18 atoms, 18 k-points, bands at 3 k-points): 14 s on 16 vCPUs (AMD EPYC).", "r²SCAN single point, 2 runs (18 atoms): 10 s (32 k-points) and 17 s (108 k-points) on 4 vCPUs (Intel Xeon).", "r²SCAN single point with band energies, 2 runs (18 atoms, 32 k-points): 5 s (bands at 40 k-points) and 6 s (bands at 53 k-points) on 16 vCPUs (AMD EPYC).", "r²SCAN single point with band energies (18 atoms, 32 k-points, bands at 12 k-points): 23 s on 4 vCPUs (Intel Xeon).", "r²SCAN+SOC single point with band energies (18 atoms, 32 k-points, with a search for the band edges over many further k-points): 32 s on 16 vCPUs (Intel Xeon).", "Together these used 19 vCPU-minutes.", "Of these, the runs added for a study of the band edges with spin–orbit coupling (methods run: r²SCAN, r²SCAN+SOC) used 15 vCPU-minutes.", "A calculation may also rest on runs that weren't added for it."]}}